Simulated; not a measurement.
{"formula": "CaAu10Bi", "space_group": "Pmmm", "property": "optical response and colour of a metal", "method": {"name": "r²SCAN", "program": "dft", "known_error": "In our tests on 21 metals, its reflectance near 633 nm missed the measured one by 4 percentage points in the median, but by 19 to 28 in copper, TiN and AuAl₂, and in an earlier test by 38 in VN."}, "notes": ["The spectrum is that of independent particles, without local fields or spin–orbit coupling. The free electrons' damping isn't calculated, but taken as 0.1 eV. The transitions between bands are smeared by 0.1 eV, and their lifetimes, which would smooth peaks and dips, are left out.", "A reflectance is a flat surface's at normal incidence, and the colour is that of its mirror reflection in daylight. They and ε are means over polarisations. The film is free-standing and has that mean ε, and the sunlight is AM1.5G. The sphere is far smaller than the wavelength, and a value for a range is a mean over photon energy.", "r²SCAN puts the filled d bands of Au too high, so any transitions from them begin too low, in a true metal by some tenths of an eV.", "The lowest plasmon is taken as the first energy at which ε₁ rises through zero with an ε₂ under 2, or under 5 if that zero is sharp."], "structure": {"cell": {"a": 4.611, "b": 5.597, "c": 9.641}, "sites": [["Ca", "1a", 0, 0, 0], ["Au", "1d", 0.5, 0, 0.5], ["Au", "1f", 0.5, 0.5, 0], ["Au", "2q", 0, 0, 0.3339], ["Au", "2r", 0, 0.5, 0.1675], ["Au", "4v", 0.5, 0.2468, 0.2455], ["Bi", "1g", 0, 0.5, 0.5]], "relaxed_in": "r²SCAN", "starting_structure": "a calculated one from the Alexandria database"}, "values": {"unscreened_plasma_energy_of_free_electrons_eV": 4.47, "least_unscreened_plasma_energy_over_polarisations_eV": 3.75, "polarisation_of_plasmon_and_onset": "along a", "lowest_plasmon_eV": null, "interband_onset_eV": null, "reflectance_percent": {"450 nm": 47, "550 nm": 56, "633 nm": 67, "650 nm": 67}, "permittivity_at_633_nm": {"ε1": -11, "ε2": 14}, "interband_ε2": {"0.5 eV": 58, "0.75 eV": 64, "1 eV": 47, "1.25 eV": 31, "1.5 eV": 24, "2 eV": 13, "3 eV": 9.7, "5 eV": 5.5}, "plasmonic_quality_−ε1/ε2_at_633_nm": 0.77, "colour_CIELAB": {"L*": 81, "a*": 4, "b*": 10, "C*": 11}, "sunlight_absorbed_by_an_opaque_piece_percent": 35, "daylight_through_a_10_nm_film_percent": 35, "width_of_hyperbolic_range_eV": 0.0, "absorption_of_a_small_sphere_in_water_um2_per_um3": {"400 to 700 nm": 23, "700 to 1350 nm": 4.2}, "mean_interband_ε2_from_800_to_2500_nm": 45}, "ground_state": {"method": "r²SCAN", "program": "dft", "energy_above_hull_meV_per_atom": 47, "magnetic_order": "none"}, "notes_on_the_results": {"notes": ["The free electrons' plasma energy is 4.47 eV (5.4 along a, 4.1 along b and 3.7 along c). The plasmon is given for light polarised along a, where the crystal conducts best. That polarisation's ε₁ first rises through zero at 6.33 eV, but with an ε₂ of 3.6 that is too damped to count as a plasmon. With such a loss a zero counts only if its width is under a fifth of its energy, and this one's width is more than that energy. That polarisation has no plasmon up to 22 eV.", "For light polarised along a, the ε₂ of the transitions between bands is already over 1 at 0.3 eV, the lowest energy that is looked at, so no onset is given.", "At 633 nm, depending on the polarisation, it reflects 69% along a, 65% along b and 67% along c, a contrast of 4 points.", "The absorption of a small sphere of it in water has no strong, clear peak between 0.5 and 5 eV, but rises to 84 μm² per μm³ by 5 eV. The sphere's plasmon needs ε₁ near −3.5 and a small ε₂.", "From 6.33 eV to 8 eV, the highest that is looked at, ε₁ is negative for one polarisation and positive for another. But to count as hyperbolic it has to be larger in size than ε₂ in both, and no such range is 0.05 eV wide. Within that stretch it comes nearest at 7.02 eV, where ε is 0.48 + 3.4i along a, −0.30 + 3.3i along b and −0.47 + 3.3i along c."]}, "run_times": {"this_property": ["r²SCAN single point with independent-particle optics (12 atoms, 252 k-points, 126-point k-mesh for the optics, 187 bands, k·p interpolation between the k-points): 2.0 min on 4 vCPUs (AMD EPYC)."]}}